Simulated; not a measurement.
{"material": "amorphous GaScO₃ on InAs", "family": "amorphous insulators on silicon, germanium and other cubic channels", "design": {"channel": "InAs", "host": "Sc", "guest": "Ga", "share": 0.5, "nitrogen": 0}, "what": "one periodic stack of amorphous GaScO₃ and InAs(001), with two interfaces", "formula": "Ga34In48Sc34As40O114", "method": "A stack is periodic, with two abrupt interfaces on InAs(001), and has no native oxide, interlayer, hydrogen or fixed charge. Both of the channel's faces end in In. The insulator has just enough extra anions to take the electrons of the faces' cut bonds. The insulator was melted and quenched between the faces by the learned potential PET-MAD, with every mass set to 25 u, under restraints that keep the channel whole, its back bonds free of anions, the anions apart and the film unpolarised. Then r²SCAN relaxed it for up to about eight steps at one k-point, with the channel's inner planes held, and lined up the two sides by the potentials at their atoms. The insulator's edges are medians over 6 cells of the glass alone, which PET-MAD quenched and r²SCAN relaxed. They are from PBE0 with 1/ε∞ of exact exchange, in one snapshot of PET-MAD's zero-point and 300 K vibrations. The channel's edges are HSE06's at r²SCAN's lattice, with the valence edge raised as spin–orbit coupling raises r²SCAN's. The code is our DFT code, but for the channel's lattice and spin–orbit shift and the glass's ε∞, which are VASP's.", "check_against_measurements": {"summary": "This method failed its check, against internal photoemission from one group on 12 channels and photoemission from seven groups on silicon. Between channels, a change in the insulator's conduction edge over the channel's valence edge was 0.68 eV off (root mean square), where 0.5 was allowed and predicting no change gives 0.70. A change of insulator was 0.69 eV off for electrons, against 0.64, and 0.87 for holes, against 0.92. Without silica, both were about twice as far off as predicting no change. Against internal photoemission, the conduction edges of insulators other than silica lay 0.5 eV too low on silicon, on average, and 0.5 eV too high on germanium. Barriers for holes were 0.7 eV too high on average, and Al₂O₃'s and HfO₂'s on silicon 0.9 to 2.3 eV too high. Nine of the alloy channels weren't compared, SiGe among them. The channel's gap, which the barrier for electrons subtracts, is unchecked, as are the density, the permittivity and the bonds.", "properties": {}}, "caveats": ["The potential feels no long-range field, and it sets where the ions near the interface end up, and so the interface's dipole. Melting eight pairs again in r²SCAN moved their mean barriers by up to 0.7 eV, and the standard errors leave that out.", "A stack has a gap if r²SCAN gives it over 0.3 eV at its one k-point. The others are averaged in, and the mean is unsound if they are the majority.", "By our own rule, a cell is partly crystallised if its cations' strongest Bragg peak is over half a perfect crystal's. Glassy ones have 0.15 to 0.4 of it, and some lie between.", "The hybrid's gaps of these glasses can miss those of real films by about 2 eV either way. Silica's is 9.9 eV against a measured 8.9 (Afanas'ev and Stesmans, 2000)."], "this_stack": {"electron_barrier_ev": 3.007, "hole_barrier_ev": 2.186, "r2scan_gap_at_one_k_point_ev": 1.268}, "mean_of_all_stacks": {"electron_barrier_ev": 2.528, "hole_barrier_ev": 2.666, "percent_with_a_gap": 100.0}, "partly_crystallised": false, "strongest_bragg_peak_of_the_cations": 0.204, "mean_atom_of_the_channel_faces": {"bonds_to_insulator_anions": 2.25, "bonds_to_insulator_cations": 0.375, "bonds_along_the_face": 0.0, "share_with_under_four_bonds": 0.062}, "largest_force_left_ev_angstrom": 0.063, "quench_ps": 14.7, "structure_from_learned_potential": {"lattice_angstrom": [[12.219, 0.0, 0.0], [0.0, 12.219, 0.0], [0.0, 0.0, 33.288]], "sites_fractional": [["In", 0.9994, 0.9975, 0.4555], ["In", 0.2684, 0.2932, 0.462], ["In", 0.999, 0.5215, 0.4531], ["In", 0.2284, 0.7285, 0.4751], ["In", 0.4916, 0.0102, 0.4536], ["In", 0.7841, 0.2904, 0.4675], ["In", 0.4854, 0.4864, 0.4504], ["In", 0.7974, 0.7665, 0.4657], ["As", 0.1236, 0.3815, 0.4136], ["As", 0.3694, 0.1451, 0.4122], ["As", 0.1395, 0.8729, 0.4164], ["As", 0.3654, 0.6375, 0.4164], ["As", 0.6347, 0.3722, 0.4131], ["As", 0.8717, 0.1359, 0.4172], ["As", 0.6343, 0.8759, 0.4207], ["As", 0.8755, 0.6423, 0.408], ["In", 0.001, 0.2502, 0.3677], ["In", 0.252, 0.0024, 0.3675], ["In", 0.0119, 0.7621, 0.3662], ["In", 0.2525, 0.5061, 0.3675], ["In", 0.5057, 0.2544, 0.3657], ["In", 0.7507, 0.0039, 0.3692], ["In", 0.5016, 0.7531, 0.3696], ["In", 0.751, 0.5035, 0.3665], ["As", 0.125, 0.125, 0.3212], ["As", 0.375, 0.375, 0.3212], ["As", 0.125, 0.625, 0.3212], ["As", 0.375, 0.875, 0.3212], ["As", 0.625, 0.125, 0.3212], ["As", 0.875, 0.375, 0.3212], ["As", 0.625, 0.625, 0.3212], ["As", 0.875, 0.875, 0.3212], ["In", 0.0, 0.0, 0.2753], ["In", 0.25, 0.25, 0.2753], ["In", 0.0, 0.5, 0.2753], ["In", 0.25, 0.75, 0.2753], ["In", 0.5, 0.0, 0.2753], ["In", 0.75, 0.25, 0.2753], ["In", 0.5, 0.5, 0.2753], ["In", 0.75, 0.75, 0.2753], ["As", 0.125, 0.375, 0.2294], ["As", 0.375, 0.125, 0.2294], ["As", 0.125, 0.875, 0.2294], ["As", 0.375, 0.625, 0.2294], ["As", 0.625, 0.375, 0.2294], ["As", 0.875, 0.125, 0.2294], ["As", 0.625, 0.875, 0.2294], ["As", 0.875, 0.625, 0.2294], ["In", 0.0, 0.25, 0.1835], ["In", 0.25, 0.0, 0.1835], ["In", 0.0, 0.75, 0.1835], ["In", 0.25, 0.5, 0.1835], ["In", 0.5, 0.25, 0.1835], ["In", 0.75, 0.0, 0.1835], ["In", 0.5, 0.75, 0.1835], ["In", 0.75, 0.5, 0.1835], ["As", 0.125, 0.125, 0.1376], ["As", 0.375, 0.375, 0.1376], ["As", 0.125, 0.625, 0.1376], ["As", 0.375, 0.875, 0.1376], ["As", 0.625, 0.125, 0.1376], ["As", 0.875, 0.375, 0.1376], ["As", 0.625, 0.625, 0.1376], ["As", 0.875, 0.875, 0.1376], ["In", 0.9989, 0.0014, 0.0909], ["In", 0.2462, 0.2545, 0.0934], ["In", 0.9998, 0.5046, 0.0906], ["In", 0.2486, 0.7501, 0.0902], ["In", 0.501, 0.0008, 0.093], ["In", 0.746, 0.2569, 0.0911], ["In", 0.5004, 0.5042, 0.0883], ["In", 0.7532, 0.7475, 0.0894], ["As", 0.1079, 0.3602, 0.0483], ["As", 0.3847, 0.139, 0.0494], ["As", 0.1253, 0.8807, 0.043], ["As", 0.3653, 0.6245, 0.0406], ["As", 0.6372, 0.387, 0.0409], ["As", 0.8673, 0.1252, 0.0466], ["As", 0.6195, 0.8746, 0.0452], ["As", 0.8895, 0.6383, 0.0387], ["In", 0.9746, 0.24, 0.9942], ["In", 0.2668, 0.008, 0.0069], ["In", 0.9947, 0.7845, 0.9886], ["In", 0.2401, 0.4704, 0.0033], ["In", 0.5092, 0.2528, 0.9994], ["In", 0.7329, 0.0112, 0.0009], ["In", 0.4699, 0.781, 1.0], ["In", 0.7878, 0.4898, 0.9944], ["O", 0.9255, 0.1432, 0.9402], ["Sc", 0.7364, 0.7322, 0.5718], ["O", 0.6297, 0.5658, 0.799], ["O", 0.6352, 0.5985, 0.5729], ["O", 0.2156, 0.196, 0.7324], ["O", 0.8882, 0.0022, 0.5609], ["Sc", 0.001, 0.8854, 0.542], ["O", 0.6848, 0.8698, 0.5974], ["O", 0.9058, 0.9603, 0.8007], ["O", 0.9728, 0.3482, 0.8899], ["Sc", 0.3809, 0.3601, 0.7984], ["O", 0.4772, 0.0251, 0.7882], ["O", 0.2475, 0.4749, 0.5675], ["Ga", 0.0657, 0.1598, 0.7289], ["Ga", 0.6636, 0.2297, 0.5564], ["Sc", 0.8519, 0.1138, 0.7871], ["O", 0.6854, 0.4911, 0.644], ["Sc", 0.3987, 0.5155, 0.5373], ["Ga", 0.1459, 0.5361, 0.8187], ["Sc", 0.9284, 0.7107, 0.7889], ["O", 0.1301, 0.152, 0.8838], ["O", 0.0728, 0.8201, 0.771], ["Ga", 0.4324, 0.3398, 0.7149], ["Ga", 0.64, 0.1557, 0.9245], ["O", 0.3001, 0.7995, 0.6083], ["Ga", 0.3412, 0.7957, 0.5533], ["Sc", 0.9651, 0.1387, 0.5521], ["O", 0.9175, 0.3938, 0.9714], ["Sc", 0.0965, 0.582, 0.6582], ["Ga", 0.6445, 0.4763, 0.6968], ["O", 0.3041, 0.0481, 0.5727], ["Sc", 0.3267, 0.7311, 0.842], ["O", 0.949, 0.5217, 0.6786], ["Sc", 0.752, 0.2397, 0.6366], ["Ga", 0.5656, 0.5636, 0.6193], ["Ga", 0.8857, 0.2254, 0.8959], ["O", 0.8823, 0.7898, 0.7363], ["Sc", 0.5759, 0.8466, 0.6436], ["O", 0.6854, 0.1726, 0.7892], ["O", 0.4479, 0.2355, 0.7571], ["Sc", 0.9282, 0.4668, 0.85], ["O", 0.509, 0.6916, 0.6401], ["Ga", 0.2024, 0.9654, 0.6985], ["Ga", 0.2864, 0.4649, 0.6227], ["O", 0.0653, 0.7434, 0.9298], ["O", 0.3736, 0.6949, 0.7286], ["O", 0.0628, 0.4082, 0.539], ["O", 0.3616, 0.0585, 0.8713], ["Ga", 0.8877, 0.9966, 0.933], ["Ga", 0.2269, 0.1118, 0.8478], ["O", 0.1018, 0.1821, 0.5866], ["O", 0.3202, 0.6585, 0.5284], ["O", 0.2882, 0.3847, 0.7026], ["Sc", 0.4297, 0.8676, 0.7469], ["Ga", 0.4147, 0.3845, 0.9322], ["Sc", 0.7193, 0.7444, 0.7363], ["O", 0.4996, 0.3537, 0.8418], ["O", 0.5084, 0.2594, 0.9324], ["O", 0.8319, 0.0266, 0.7315], ["Sc", 0.3583, 0.9512, 0.9201], ["O", 0.5174, 0.4035, 0.6762], ["O", 0.8384, 0.5825, 0.7551], ["O", 0.7371, 0.2619, 0.9053], ["O", 0.2833, 0.6784, 0.8956], ["Ga", 0.0073, 0.3555, 0.6724], ["O", 0.7462, 0.6713, 0.5121], ["O", 0.7814, 0.4037, 0.8247], ["O", 0.2706, 0.0789, 0.9492], ["O", 0.8622, 0.4477, 0.4836], ["Ga", 0.0483, 0.8276, 0.8828], ["Ga", 0.9486, 0.9234, 0.7461], ["O", 0.9503, 0.9428, 0.8885], ["O", 0.4157, 0.2188, 0.6728], ["Ga", 0.1524, 0.8086, 0.6101], ["O", 0.4486, 0.4722, 0.6016], ["O", 0.7057, 0.5765, 0.9491], ["O", 0.6735, 0.326, 0.5153], ["Sc", 0.5446, 0.516, 0.848], ["O", 0.0405, 0.3856, 0.7289], ["Sc", 0.8347, 0.8763, 0.8457], ["O", 0.322, 0.218, 0.8228], ["O", 0.5824, 0.1409, 0.869], ["Ga", 0.0382, 0.4083, 0.9354], ["O", 0.3592, 0.4181, 0.4882], ["Ga", 0.9687, 0.5211, 0.7357], ["O", 0.7495, 0.0783, 0.6484], ["Ga", 0.1836, 0.438, 0.7366], ["O", 0.4396, 0.6135, 0.8223], ["O", 0.2992, 0.8397, 0.7835], ["Sc", 0.6079, 0.7515, 0.8261], ["Sc", 0.4337, 0.2185, 0.8735], ["O", 0.0689, 0.0368, 0.5129], ["Ga", 0.1554, 0.621, 0.9112], ["O", 0.7688, 0.7595, 0.8045], ["O", 0.5128, 0.0025, 0.6256], ["O", 0.906, 0.245, 0.5129], ["O", 0.0647, 0.2146, 0.6765], ["Sc", 0.6964, 0.5164, 0.5261], ["Ga", 0.7206, 0.0054, 0.6965], ["O", 0.4761, 0.8537, 0.5552], ["O", 0.1933, 0.0429, 0.8009], ["O", 0.3132, 0.3114, 0.6151], ["O", 0.584, 0.0709, 0.7113], ["Sc", 0.8462, 0.503, 0.625], ["Ga", 0.9544, 0.7046, 0.6035], ["O", 0.8912, 0.7838, 0.5631], ["O", 0.8184, 0.4533, 0.5667], ["O", 0.0026, 0.5414, 0.7969], ["Ga", 0.4698, 0.3205, 0.6297], ["O", 0.1139, 0.2867, 0.9582], ["O", 0.1381, 0.5164, 0.952], ["Sc", 0.119, 0.5735, 0.5501], ["O", 0.5167, 0.9626, 0.9143], ["Sc", 0.3181, 0.1181, 0.7686], ["Sc", 0.5145, 0.985, 0.8479], ["Ga", 0.7731, 0.6499, 0.9047], ["Sc", 0.3572, 0.7339, 0.6657], ["O", 0.6248, 0.0839, 0.5521], ["O", 0.068, 0.0036, 0.7208], ["O", 0.0998, 0.7393, 0.5631], ["Sc", 0.2312, 0.2487, 0.6707], ["O", 0.4146, 0.0441, 0.5051], ["O", 0.8147, 0.664, 0.6203], ["O", 0.7079, 0.3916, 0.7344], ["O", 0.014, 0.5611, 0.6003], ["O", 0.1257, 0.5832, 0.7245], ["Ga", 0.1825, 0.0611, 0.6056], ["O", 0.2421, 0.0654, 0.6567], ["Ga", 0.9159, 0.3881, 0.533], ["O", 0.2136, 0.6598, 0.8045], ["O", 0.0953, 0.9431, 0.5957], ["Sc", 0.4759, 0.0079, 0.565], ["O", 0.6324, 0.64, 0.8769], ["O", 0.1043, 0.6118, 0.49], ["Ga", 0.5678, 0.6169, 0.9292], ["O", 0.8796, 0.5652, 0.8889], ["O", 0.3106, 0.303, 0.9045], ["O", 0.101, 0.5248, 0.8711], ["O", 0.4496, 0.4509, 0.7555], ["O", 0.6834, 0.8583, 0.6912], ["Sc", 0.2117, 0.7237, 0.7471], ["O", 0.3348, 0.0055, 0.7251], ["O", 0.4599, 0.8303, 0.848], ["O", 0.3813, 0.3865, 0.9851], ["O", 0.8437, 0.1724, 0.8461], ["Ga", 0.5652, 0.1299, 0.7619], ["O", 0.6622, 0.9011, 0.8536], ["O", 0.5991, 0.2726, 0.6065], ["Sc", 0.1847, 0.3114, 0.5622], ["Sc", 0.4394, 0.0498, 0.6745], ["O", 0.6221, 0.6143, 0.7176], ["O", 0.5404, 0.528, 0.5067], ["O", 0.5529, 0.7578, 0.9452], ["O", 0.2504, 0.8673, 0.514], ["O", 0.7992, 0.1945, 0.5828], ["O", 0.776, 0.7974, 0.9081], ["O", 0.8922, 0.9194, 0.98], ["O", 0.9596, 0.7615, 0.845], ["O", 0.2256, 0.4304, 0.7901], ["O", 0.5636, 0.7782, 0.7678], ["O", 0.7302, 0.008, 0.9319], ["O", 0.2201, 0.8179, 0.6928], ["O", 0.4493, 0.8717, 0.6844], ["O", 0.974, 0.1916, 0.7679], ["Ga", 0.7394, 0.4779, 0.7777], ["Ga", 0.6457, 0.8792, 0.9133], ["Sc", 0.2513, 0.0429, 0.5175], ["O", 0.1811, 0.8649, 0.8593], ["O", 0.6278, 0.1378, 0.9801], ["Sc", 0.7463, 0.019, 0.5895], ["Sc", 0.701, 0.2542, 0.8425], ["O", 0.0532, 0.7423, 0.6443], ["O", 0.9237, 0.867, 0.4853], ["O", 0.4825, 0.5053, 0.9109], ["O", 0.1368, 0.409, 0.6459], ["Ga", 0.167, 0.8953, 0.8048], ["O", 0.874, 0.3394, 0.6472], ["Ga", 0.2053, 0.2039, 0.9266], ["O", 0.2643, 0.5954, 0.648], ["O", 0.229, 0.2188, 0.5154], ["O", 0.3546, 0.8858, 0.9757], ["Sc", 0.4957, 0.6095, 0.7587]]}, "structure_after_r2scan": {"lattice_angstrom": [[12.219, 0.0, 0.0], [0.0, 12.219, 0.0], [0.0, 0.0, 33.288]], "sites_fractional": [["In", 0.9958, 0.984, 0.4558], ["In", 0.2655, 0.2777, 0.4624], ["In", 0.9943, 0.5074, 0.4533], ["In", 0.2249, 0.7114, 0.4762], ["In", 0.4906, 0.9999, 0.4536], ["In", 0.7821, 0.2729, 0.4681], ["In", 0.481, 0.4748, 0.4512], ["In", 0.7951, 0.7501, 0.4671], ["As", 0.1227, 0.3719, 0.4139], ["As", 0.3713, 0.1376, 0.4121], ["As", 0.1405, 0.865, 0.4168], ["As", 0.3645, 0.6296, 0.4173], ["As", 0.6342, 0.3653, 0.4139], ["As", 0.8708, 0.1253, 0.417], ["As", 0.6343, 0.8672, 0.4215], ["As", 0.8753, 0.6334, 0.408], ["In", 0.9973, 0.2456, 0.3681], ["In", 0.2488, 0.9987, 0.368], ["In", 0.0093, 0.7589, 0.3669], ["In", 0.2489, 0.5014, 0.3683], ["In", 0.5043, 0.2526, 0.366], ["In", 0.7464, 0.998, 0.3695], ["In", 0.4991, 0.7497, 0.3704], ["In", 0.7468, 0.4989, 0.3672], ["As", 0.125, 0.125, 0.3212], ["As", 0.375, 0.375, 0.3212], ["As", 0.125, 0.625, 0.3212], ["As", 0.375, 0.875, 0.3212], ["As", 0.625, 0.125, 0.3212], ["As", 0.875, 0.375, 0.3212], ["As", 0.625, 0.625, 0.3212], ["As", 0.875, 0.875, 0.3212], ["In", 0.0, 0.0, 0.2753], ["In", 0.25, 0.25, 0.2753], ["In", 0.0, 0.5, 0.2753], ["In", 0.25, 0.75, 0.2753], ["In", 0.5, 0.0, 0.2753], ["In", 0.75, 0.25, 0.2753], ["In", 0.5, 0.5, 0.2753], ["In", 0.75, 0.75, 0.2753], ["As", 0.125, 0.375, 0.2294], ["As", 0.375, 0.125, 0.2294], ["As", 0.125, 0.875, 0.2294], ["As", 0.375, 0.625, 0.2294], ["As", 0.625, 0.375, 0.2294], ["As", 0.875, 0.125, 0.2294], ["As", 0.625, 0.875, 0.2294], ["As", 0.875, 0.625, 0.2294], ["In", 0.0, 0.25, 0.1835], ["In", 0.25, 0.0, 0.1835], ["In", 0.0, 0.75, 0.1835], ["In", 0.25, 0.5, 0.1835], ["In", 0.5, 0.25, 0.1835], ["In", 0.75, 0.0, 0.1835], ["In", 0.5, 0.75, 0.1835], ["In", 0.75, 0.5, 0.1835], ["As", 0.125, 0.125, 0.1376], ["As", 0.375, 0.375, 0.1376], ["As", 0.125, 0.625, 0.1376], ["As", 0.375, 0.875, 0.1376], ["As", 0.625, 0.125, 0.1376], ["As", 0.875, 0.375, 0.1376], ["As", 0.625, 0.625, 0.1376], ["As", 0.875, 0.875, 0.1376], ["In", 0.003, 0.9956, 0.0909], ["In", 0.2483, 0.2521, 0.0928], ["In", 0.0025, 0.5004, 0.0907], ["In", 0.2507, 0.7471, 0.0896], ["In", 0.502, 0.9987, 0.0923], ["In", 0.7469, 0.2541, 0.0912], ["In", 0.4991, 0.502, 0.088], ["In", 0.7557, 0.7434, 0.0893], ["As", 0.101, 0.3488, 0.0489], ["As", 0.3806, 0.1305, 0.0485], ["As", 0.1229, 0.8708, 0.0422], ["As", 0.361, 0.6152, 0.0394], ["As", 0.6301, 0.377, 0.0413], ["As", 0.8606, 0.1108, 0.0485], ["As", 0.6175, 0.8651, 0.0456], ["As", 0.8868, 0.6268, 0.0392], ["In", 0.9637, 0.2181, 0.9942], ["In", 0.2644, 0.9966, 0.0056], ["In", 0.9917, 0.7664, 0.9887], ["In", 0.2317, 0.4569, 0.0031], ["In", 0.507, 0.2393, 0.9982], ["In", 0.7299, 0.9979, 0.0], ["In", 0.4683, 0.772, 0.0001], ["In", 0.7806, 0.4766, 0.9962], ["O", 0.9189, 0.1202, 0.9409], ["Sc", 0.7321, 0.71, 0.5714], ["O", 0.6202, 0.5435, 0.8008], ["O", 0.6335, 0.5749, 0.5737], ["O", 0.2106, 0.1715, 0.7323], ["O", 0.8837, 0.9803, 0.5616], ["Sc", 0.9966, 0.8655, 0.542], ["O", 0.68, 0.8472, 0.5971], ["O", 0.8973, 0.9321, 0.8], ["O", 0.9572, 0.3264, 0.8917], ["Sc", 0.3648, 0.3392, 0.7971], ["O", 0.4688, 0.0028, 0.7882], ["O", 0.245, 0.4521, 0.5679], ["Ga", 0.0611, 0.1358, 0.7288], ["Ga", 0.6584, 0.208, 0.5561], ["Sc", 0.8466, 0.0879, 0.7864], ["O", 0.6815, 0.4709, 0.6452], ["Sc", 0.3949, 0.4955, 0.5385], ["Ga", 0.1361, 0.5174, 0.818], ["Sc", 0.9218, 0.6892, 0.788], ["O", 0.1181, 0.1393, 0.8834], ["O", 0.0657, 0.7955, 0.7707], ["Ga", 0.4271, 0.3191, 0.7156], ["Ga", 0.6206, 0.1217, 0.9231], ["O", 0.294, 0.7786, 0.609], ["Ga", 0.3347, 0.7753, 0.5543], ["Sc", 0.9586, 0.118, 0.5528], ["O", 0.905, 0.3739, 0.9742], ["Sc", 0.0902, 0.5612, 0.6582], ["Ga", 0.6387, 0.4549, 0.6978], ["O", 0.2996, 0.0298, 0.5728], ["Sc", 0.3113, 0.7217, 0.8463], ["O", 0.9431, 0.5, 0.6784], ["Sc", 0.7463, 0.2177, 0.6363], ["Ga", 0.562, 0.5414, 0.6198], ["Ga", 0.8765, 0.1985, 0.8961], ["O", 0.8749, 0.7664, 0.7353], ["Sc", 0.5683, 0.8254, 0.6424], ["O", 0.6812, 0.1463, 0.7885], ["O", 0.4424, 0.2142, 0.7575], ["Sc", 0.9202, 0.448, 0.8525], ["O", 0.503, 0.6693, 0.6396], ["Ga", 0.1975, 0.9422, 0.6981], ["Ga", 0.2799, 0.4413, 0.6234], ["O", 0.0548, 0.7208, 0.9295], ["O", 0.3685, 0.6762, 0.7288], ["O", 0.0617, 0.3895, 0.5382], ["O", 0.3517, 0.0544, 0.8733], ["Ga", 0.8847, 0.9733, 0.933], ["Ga", 0.2158, 0.097, 0.848], ["O", 0.0972, 0.1614, 0.5863], ["O", 0.3123, 0.6374, 0.5297], ["O", 0.282, 0.3611, 0.7035], ["Sc", 0.4226, 0.8452, 0.7455], ["Ga", 0.4039, 0.371, 0.933], ["Sc", 0.7119, 0.7243, 0.7348], ["O", 0.4689, 0.3519, 0.8431], ["O", 0.4975, 0.2441, 0.932], ["O", 0.8269, 0.0019, 0.7306], ["Sc", 0.3651, 0.9372, 0.9183], ["O", 0.5129, 0.3811, 0.6771], ["O", 0.8284, 0.5608, 0.7546], ["O", 0.7252, 0.2254, 0.9042], ["O", 0.2706, 0.6441, 0.8952], ["Ga", 0.0018, 0.3321, 0.6722], ["O", 0.7396, 0.6503, 0.5114], ["O", 0.7771, 0.382, 0.8255], ["O", 0.2587, 0.0626, 0.9485], ["O", 0.8603, 0.4299, 0.4838], ["Ga", 0.0359, 0.8023, 0.8821], ["Ga", 0.9427, 0.8991, 0.745], ["O", 0.9429, 0.9209, 0.8875], ["O", 0.4107, 0.1971, 0.6732], ["Ga", 0.1465, 0.7889, 0.6108], ["O", 0.445, 0.4497, 0.6022], ["O", 0.6974, 0.5704, 0.9529], ["O", 0.6698, 0.3051, 0.5153], ["Sc", 0.526, 0.5056, 0.8503], ["O", 0.0317, 0.3634, 0.7287], ["Sc", 0.8246, 0.8529, 0.8461], ["O", 0.31, 0.1988, 0.8215], ["O", 0.5659, 0.1306, 0.8636], ["Ga", 0.022, 0.3873, 0.9372], ["O", 0.3556, 0.4026, 0.4881], ["Ga", 0.9592, 0.4981, 0.7356], ["O", 0.7425, 0.0571, 0.6484], ["Ga", 0.1746, 0.4163, 0.736], ["O", 0.4473, 0.6293, 0.8248], ["O", 0.293, 0.8205, 0.7838], ["Sc", 0.6095, 0.7212, 0.8242], ["Sc", 0.4204, 0.2093, 0.8737], ["O", 0.0638, 0.0188, 0.5135], ["Ga", 0.1402, 0.5955, 0.9109], ["O", 0.7617, 0.7355, 0.804], ["O", 0.5074, 0.9811, 0.625], ["O", 0.9034, 0.2262, 0.5131], ["O", 0.0603, 0.1917, 0.6765], ["Sc", 0.6928, 0.4945, 0.5263], ["Ga", 0.7141, 0.9834, 0.6961], ["O", 0.4698, 0.8322, 0.5561], ["O", 0.1869, 0.0216, 0.8019], ["O", 0.3079, 0.2885, 0.6155], ["O", 0.5767, 0.0462, 0.7116], ["Sc", 0.8416, 0.4818, 0.625], ["Ga", 0.9518, 0.682, 0.6014], ["O", 0.887, 0.7603, 0.5607], ["O", 0.8161, 0.4317, 0.5666], ["O", 0.9934, 0.5237, 0.7964], ["Ga", 0.4651, 0.2986, 0.6303], ["O", 0.1011, 0.2669, 0.9594], ["O", 0.1224, 0.4957, 0.9526], ["Sc", 0.119, 0.5535, 0.55], ["O", 0.5268, 0.9776, 0.9168], ["Sc", 0.3118, 0.0944, 0.769], ["Sc", 0.5004, 0.9738, 0.8481], ["Ga", 0.7693, 0.6319, 0.9067], ["Sc", 0.3514, 0.7105, 0.6654], ["O", 0.6195, 0.0623, 0.5513], ["O", 0.0635, 0.9794, 0.7209], ["O", 0.0952, 0.7189, 0.5636], ["Sc", 0.2268, 0.2255, 0.671], ["O", 0.4073, 0.0219, 0.5045], ["O", 0.8131, 0.6421, 0.6193], ["O", 0.698, 0.371, 0.7363], ["O", 0.0119, 0.5388, 0.5998], ["O", 0.1198, 0.5614, 0.7243], ["Ga", 0.1776, 0.041, 0.6056], ["O", 0.2373, 0.0434, 0.6566], ["Ga", 0.9149, 0.3689, 0.5329], ["O", 0.2134, 0.636, 0.8049], ["O", 0.0912, 0.9229, 0.5955], ["Sc", 0.4697, 0.9873, 0.5646], ["O", 0.6298, 0.6186, 0.8783], ["O", 0.1003, 0.5958, 0.4902], ["Ga", 0.5625, 0.606, 0.9302], ["O", 0.8728, 0.5381, 0.8954], ["O", 0.2971, 0.2911, 0.9061], ["O", 0.0864, 0.5035, 0.8698], ["O", 0.4389, 0.4342, 0.7561], ["O", 0.6765, 0.8367, 0.6902], ["Sc", 0.2065, 0.7007, 0.7478], ["O", 0.3289, 0.9829, 0.7248], ["O", 0.4084, 0.8458, 0.8683], ["O", 0.3745, 0.3754, 0.9862], ["O", 0.8393, 0.1447, 0.8456], ["Ga", 0.5586, 0.1074, 0.7619], ["O", 0.6398, 0.8723, 0.8539], ["O", 0.5938, 0.2502, 0.6064], ["Sc", 0.1809, 0.2902, 0.5621], ["Sc", 0.4335, 0.0278, 0.6741], ["O", 0.6133, 0.5933, 0.7183], ["O", 0.5362, 0.5091, 0.5079], ["O", 0.5469, 0.7516, 0.9433], ["O", 0.2437, 0.8478, 0.5153], ["O", 0.7936, 0.1719, 0.5825], ["O", 0.7697, 0.7796, 0.9065], ["O", 0.891, 0.9014, 0.981], ["O", 0.944, 0.7343, 0.8458], ["O", 0.2123, 0.4088, 0.7898], ["O", 0.559, 0.7607, 0.7677], ["O", 0.7292, 0.9847, 0.9324], ["O", 0.215, 0.795, 0.6931], ["O", 0.4426, 0.8496, 0.6834], ["O", 0.9692, 0.1657, 0.7677], ["Ga", 0.7315, 0.4571, 0.7793], ["Ga", 0.6381, 0.8629, 0.9134], ["Sc", 0.2449, 0.0238, 0.5178], ["O", 0.1659, 0.8345, 0.8573], ["O", 0.624, 0.1229, 0.98], ["Sc", 0.7404, 0.9968, 0.5895], ["Sc", 0.699, 0.229, 0.842], ["O", 0.0467, 0.7204, 0.6436], ["O", 0.9199, 0.8532, 0.4848], ["O", 0.4753, 0.4934, 0.9134], ["O", 0.1311, 0.3871, 0.6462], ["Ga", 0.1584, 0.875, 0.8039], ["O", 0.8683, 0.3166, 0.6474], ["Ga", 0.1938, 0.1873, 0.9268], ["O", 0.2584, 0.5723, 0.6483], ["O", 0.227, 0.1995, 0.515], ["O", 0.3563, 0.8766, 0.9756], ["Sc", 0.4881, 0.5915, 0.7592]]}, "definitions": "The barrier for holes is the channel's valence edge less the insulator's, and that for electrons is the insulator's conduction edge less the channel's. By our own rule, the glass's valence edge passes over one filled level for every 20 anions, which in oxides usually puts it 0.2 to 0.7 eV under the highest, and with nitrogen can put it further. Its conduction edge passes over up to as many empty levels that are spread over fewer than ten atoms.", "run_times": ["r²SCAN and HSE06 on the channel's crystal in our DFT code (8 atoms): 52 s on 16 vCPUs (AMD EPYC).", "melt, quench and vibrations of the glass with PET-MAD, 6 runs (115 atoms): 1,742 to 2,979 s each on 4 vCPUs (AMD EPYC, Intel Xeon).", "r²SCAN relaxation of the glass in our DFT code, 6 runs (115 atoms): 110 to 466 s each on 16 vCPUs (AMD EPYC, Intel Xeon).", "levels of the glass in our DFT code, once with HSE06 and twice with dielectric-dependent PBE0, 6 runs (115 atoms): 327 to 579 s each on 16 vCPUs (AMD EPYC).", "melt and quench of the insulator on the channel with PET-MAD, 10 runs (270 atoms): 795 to 1,734 s each on 16 vCPUs (AMD EPYC, Intel Xeon).", "r²SCAN relaxation of the stack in our DFT code, 10 runs (270 atoms): 288 to 1,091 s each on 16 vCPUs (AMD EPYC, Intel Xeon)."]}